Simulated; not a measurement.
{"formula": "Ba4GaNb3O12", "space_group": "Im-3m", "property": "magnetic ground state among collinear orders", "method": {"name": "r²SCAN", "program": "dft", "known_error": "On oxides and halides that come out as metals without a U in our tests, it told rightly whether a magnet has a net moment or is an antiferromagnet in 25 of 44, and gave moments to 32 of 38 that have no magnetic order."}, "notes": ["The moments are spins alone, and a site's is that within a sphere whose radius is about 0.4 of its atom's shortest bond. That holds only a third to three quarters of a 4d or 5d ion's spin.", "The polarisation is averaged over about 0.1 eV.", "Without a U, r²SCAN can turn an insulating oxide or halide with moments into a metal.", "r²SCAN can give a metal moments that are too large, or that the real one lacks, and can choose the wrong order."], "caution": "Some of these results are doubtful; see the notes after them.", "values": {"magnetic_order": "ferromagnetic", "kind_of_order_is_decided_in_this_method": true, "net_moment_μB_per_formula_unit": 1.99, "magnetisation_T": 0.086, "site_moments_μB": {"Nb": 0.32}, "spin_polarisation_at_fermi_level_percent": 90, "list_of_orders": [{"order": "parallel spins", "energy_meV_per_magnetic_atom": 0}, {"order": "spins opposed in none of the Nb–Nb pairs at 4.07 Å and half at 5.76 Å (0.3 μB on only 2/3 of the Nb)", "energy_meV_per_magnetic_atom": 15.0}, {"order": "spins opposed in 1/3 of the Nb–Nb pairs at 4.07 Å and 2/3 at 5.76 Å (0.2 μB on Nb)", "energy_meV_per_magnetic_atom": 18.3}, {"order": "no moments", "energy_meV_per_magnetic_atom": 34}]}, "structure": {"cell": {"a": 8.148}, "sites": [["Ba", "8c", 0.25, 0.25, 0.25], ["Ga", "2a", 0, 0, 0], ["Nb", "6b", 0, 0.5, 0.5], ["O", "12d", 0.25, 0, 0.5], ["O", "12e", 0.2509, 0, 0]], "relaxed_in": "r²SCAN", "starting_structure": "a calculated one from the Alexandria database"}, "ground_state": {"method": "r²SCAN", "program": "dft", "energy_above_hull_meV_per_atom": 52}, "notes_on_the_results": {"notes": ["By their coarse meshes of k-points, the list's energies can be several meV off.", "The pairs that O bridges at over 140° are Nb–O–Nb at 4.07 Å (180°).", "This is the lowest state found from six collinear starts. The list's distances and energies, per Nb, are from rougher runs with fewer k-points, on the structure relaxed from parallel spins. With the two compared states relaxed and with the full k-points, the best other state lies 7.3 meV per Nb higher.", "The Nb ions lie on a symmetry axis and, by a rough count from the net moment, may have their d level partly filled, and no run started from a Jahn–Teller distortion that alternates from ion to ion. So r²SCAN could have missed a gap that needs such a distortion, or an order of the orbitals or charges.", "The ground state's Fermi level lies about 0.7 eV above a gap of about 2.6 eV, with 2 electrons between them for every 20 atoms. The minority spin has a gap of 3.37 eV, with the Fermi level within 0.05 eV of its upper edge."]}}